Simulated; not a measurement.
{"formula": "Mg7Mn", "space_group": "P-6m2", "property": "relaxed structure and formation energy", "method": {"name": "r²SCAN", "program": "dft", "known_error": "On magnetic metals in our tests, it missed measured formation enthalpies by 0.08 eV per atom and volumes by 2% on average. Its competing phases and elements may have used any of our builds. Put on one zero, their energies agreed within 0.13 meV per atom in nine of ten, but about one magnetic run in fifty ended in another state."}, "notes": ["A learned potential took the relaxation's first steps, and DFT finished it. No distortion of lower symmetry was looked for, except any that an order of spins or orbitals brings, so the crystal may be unstable against one.", "The hull is built from a list of measured and predicted phases of these elements, in the same method. Most of those were relaxed by a learned potential and then loosely by DFT, which in a few left the potential's cell as it was.", "In our tests the cohesive energies of 22 transition metals missed by 0.4 eV per atom on average, and a compound carries its elements' errors in proportion.", "The states at the Fermi level are averaged over about 0.1 eV.", "A label such as Mg1 counts that element's sites, in the structure's order.", "The formation energy is relative to hcp Mg and antiferromagnetic δ-Mn (lower in r²SCAN than its usual form).", "Our list of phases has no other structure of this formula, so none was compared.", "The relaxed crystal is itself among the listed phases, one from the Materials Project.", "r²SCAN can give a metal moments that are too large, or that the real one lacks, and can choose the wrong order."], "values": {"formation_energy_eV_per_atom": 0.042, "energy_above_hull_meV_per_atom": 44, "cohesive_energy_eV_per_atom": 1.86, "band_gap_eV": 0.0, "states_at_fermi_level_per_eV_per_atom": 0.39, "unenhanced_sommerfeld_coefficient_mJ_per_K2_per_mol_of_atoms": 0.93, "density_g_per_cm3": 2.18, "volume_Å3_per_atom": 21.44, "magnetic_order": "ferromagnetic", "kind_of_order_is_decided_in_this_method": true, "net_moment_μB_per_formula_unit": 4.05, "dimensions_of_bonding": 3, "is_polar": false, "nearest_neighbours_Å": {"Mg–Mg": 3.06, "Mg–Mn": 3.07}, "neighbours": {"Mg1": "12 Mg (6 at 3.10 and 6 at 3.14 Å) [anticuboctahedron]", "Mg2": "10 Mg at 3.06 to 3.21 Å and 2 Mn at 3.07 Å [anticuboctahedron]", "Mg3": "10 Mg at 3.10 to 3.15 Å and 2 Mn at 3.14 Å [anticuboctahedron]", "Mn": "12 Mg (6 at 3.07 and 6 at 3.14 Å) [anticuboctahedron]"}, "lowest_mixture_of_other_formulas": [{"formula": "Mg", "share_of_atoms": 0.75}, {"formula": "MgMn", "space_group": "Fd-3m", "share_of_atoms": 0.25, "formation_energy_eV_per_atom": -0.008, "structure_is_by_analogy": true}], "energy_above_that_mixture_meV_per_atom": 44}, "structure": {"cell": {"a": 6.276, "c": 5.028}, "sites": [["Mg", "1a", 0, 0, 0], ["Mg", "3j", 0.4959, 0.5041, 0], ["Mg", "3k", 0.8329, 0.1671, 0.5], ["Mn", "1d", "1/3", "2/3", 0.5]], "relaxed_in": "r²SCAN", "before_relaxation": {"source": "a calculated one from the Alexandria database", "space_group": "P-6m2", "cell": {"a": 6.265, "c": 5.025}, "sites": [["Mg", "1a", 0, 0, 0], ["Mg", "3j", 0.4946, 0.5054, 0], ["Mg", "3k", 0.8328, 0.1672, 0.5], ["Mn", "1d", "1/3", "2/3", 0.5]]}}, "run_times": {"relaxation_and_ground_state": ["The learned potential PET-OMat, first guess at the structure, which DFT may not use (8 atoms): 7 s on 4 vCPUs (Intel Xeon).", "r²SCAN single point, 4 runs (8 atoms, spin-polarised): from 13 s (80 k-points) to 60 s (640 k-points) on 4 vCPUs (Intel Xeon), summing to 2.2 min.", "r²SCAN single point, 5 runs (spin-polarised): from 19 s (16 atoms, 192 k-points, light settings) to 22 s (32 atoms, 98 k-points, light settings) on 16 vCPUs (Intel Xeon), summing to 1.7 min.", "r²SCAN relaxation, 4 runs (spin-polarised): from 13 s (16 atoms, 144 k-points, 4 steps) to 55 s (32 atoms, 72 k-points, 4 steps) on 16 vCPUs, summing to 99 s.", "r²SCAN single point with band energies (8 atoms, 640 k-points, bands at 136 k-points, spin-polarised): 33 s on 16 vCPUs (Intel Xeon).", "Together these used 72 vCPU-minutes."]}}